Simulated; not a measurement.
{"series": "on bare rutile TiO₂(110): MMe₃ dissociates at its bond to Me", "what_changes": "the central atom M", "about": "These values are gathered from the members' own records, and the series may have further members that aren't given here. A pair of members is compared in the methods that have both. The methods disagree on it if two put it in opposite orders, each by more than any stated margin, and it's otherwise too close to tell if one is within that margin. Signs are counted likewise. A percentage is null where the mean size is within the margin. Agreement between methods doesn't show that they're right.", "quantities": [{"quantity": "the barrier from the lowest earlier minimum on the surface to the saddle, in eV", "methods_and_checks": ["Plane-wave PAW DFT on slabs in the DFT code, with no zero-point terms. A learned potential proposed the structures, r²SCAN+rVV10 converged them, and any other method is a single point on those. This sort of step missed our check against measurements. Against 2 measured activation energies of water's and methanol's sticking on Si(001), with zero-point terms added, r²SCAN+rVV10 was off by 0.45 eV on average (123% of their mean size), and too low in each. On the same structures the error was 0.27 eV (74%) in HSE06-D3(BJ), 0.33 eV (92%) in rev-vdW-DF2, 0.15 eV (40%) in RPBE. An apparent activation energy of sticking is only a rough measure of the saddle's energy from the gas. No precursor was checked. RPBE has no dispersion term, so can put a state that dispersion binds, as it does a large adsorbed molecule, far too high. The methods' agreement is therefore also counted without it."], "members": [{"member": "Al (monomer)", "note": "Its own record lists a doubt.", "r²SCAN+rVV10": 0.08, "HSE06-D3(BJ)": 0.07, "rev-vdW-DF2": 0.14, "RPBE": 0.58, "ωB97M-V": 0.17}, {"member": "In", "r²SCAN+rVV10": 0.11, "HSE06-D3(BJ)": 0.13, "rev-vdW-DF2": 0.11, "RPBE": 0.07}], "agreement": {"margin": 0.03, "all methods but RPBE": {"on_each_member's_sign": {"agree": 2, "disagree": 0}, "on_each_pair's_order": {"agree": 0, "disagree": 0, "too_close_to_tell": 1}}, "all methods": {"on_each_member's_sign": {"agree": 2, "disagree": 0}, "on_each_pair's_order": {"agree": 0, "disagree": 1}}, "HSE06-D3(BJ) against r²SCAN+rVV10": {"on_each_member's_sign": {"agree": 2, "disagree": 0}, "on_each_pair's_order": {"agree": 0, "disagree": 0, "too_close_to_tell": 1}, "mean_difference": 0.005, "mean_absolute_difference_as_percent_of_the_mean_size": 15.8, "mean_absolute_difference_in_changes_between_members_as_percent_of_their_mean_size": null}, "rev-vdW-DF2 against r²SCAN+rVV10": {"on_each_member's_sign": {"agree": 2, "disagree": 0}, "on_each_pair's_order": {"agree": 0, "disagree": 0, "too_close_to_tell": 1}, "mean_difference": 0.03, "mean_absolute_difference_as_percent_of_the_mean_size": 31.6, "mean_absolute_difference_in_changes_between_members_as_percent_of_their_mean_size": null}, "RPBE against r²SCAN+rVV10": {"on_each_member's_sign": {"agree": 2, "disagree": 0}, "on_each_pair's_order": {"agree": 0, "disagree": 0, "too_close_to_tell": 1}, "mean_difference": 0.23, "mean_absolute_difference_as_percent_of_the_mean_size": 284.2, "mean_absolute_difference_in_changes_between_members_as_percent_of_their_mean_size": null}}}, {"quantity": "the largest rise on the whole way from the reactants to the products, any desorption included, in eV", "methods_and_checks": ["Plane-wave PAW DFT on slabs in the DFT code, with no zero-point terms. A learned potential proposed the structures, r²SCAN+rVV10 converged them, and any other method is a single point on those. This sort of step missed our check against measurements. Against 2 measured activation energies of water's and methanol's sticking on Si(001), with zero-point terms added, r²SCAN+rVV10 was off by 0.45 eV on average (123% of their mean size), and too low in each. On the same structures the error was 0.27 eV (74%) in HSE06-D3(BJ), 0.33 eV (92%) in rev-vdW-DF2, 0.15 eV (40%) in RPBE. An apparent activation energy of sticking is only a rough measure of the saddle's energy from the gas. No precursor was checked. RPBE has no dispersion term, so can put a state that dispersion binds, as it does a large adsorbed molecule, far too high. The methods' agreement is therefore also counted without it."], "members": [{"member": "Al (monomer)", "note": "Its own record lists a doubt.", "r²SCAN+rVV10": 0.08, "HSE06-D3(BJ)": 0.07, "rev-vdW-DF2": 0.14, "RPBE": 0.58, "ωB97M-V": 0.17}, {"member": "In", "r²SCAN+rVV10": 0.11, "HSE06-D3(BJ)": 0.13, "rev-vdW-DF2": 0.11, "RPBE": 0.44}], "agreement": {"margin": 0.03, "all methods but RPBE": {"on_each_member's_sign": {"agree": 2, "disagree": 0}, "on_each_pair's_order": {"agree": 0, "disagree": 0, "too_close_to_tell": 1}}, "all methods": {"on_each_member's_sign": {"agree": 2, "disagree": 0}, "on_each_pair's_order": {"agree": 0, "disagree": 1}}, "HSE06-D3(BJ) against r²SCAN+rVV10": {"on_each_member's_sign": {"agree": 2, "disagree": 0}, "on_each_pair's_order": {"agree": 0, "disagree": 0, "too_close_to_tell": 1}, "mean_difference": 0.005, "mean_absolute_difference_as_percent_of_the_mean_size": 15.8, "mean_absolute_difference_in_changes_between_members_as_percent_of_their_mean_size": null}, "rev-vdW-DF2 against r²SCAN+rVV10": {"on_each_member's_sign": {"agree": 2, "disagree": 0}, "on_each_pair's_order": {"agree": 0, "disagree": 0, "too_close_to_tell": 1}, "mean_difference": 0.03, "mean_absolute_difference_as_percent_of_the_mean_size": 31.6, "mean_absolute_difference_in_changes_between_members_as_percent_of_their_mean_size": null}, "RPBE against r²SCAN+rVV10": {"on_each_member's_sign": {"agree": 2, "disagree": 0}, "on_each_pair's_order": {"agree": 0, "disagree": 0, "too_close_to_tell": 1}, "mean_difference": 0.415, "mean_absolute_difference_as_percent_of_the_mean_size": 436.8, "mean_absolute_difference_in_changes_between_members_as_percent_of_their_mean_size": null}}}, {"quantity": "the saddle's energy from the gas, in eV", "methods_and_checks": ["Plane-wave PAW DFT on slabs in the DFT code, with no zero-point terms. A learned potential proposed the structures, r²SCAN+rVV10 converged them, and any other method is a single point on those. This sort of step missed our check against measurements. Against 2 measured activation energies of water's and methanol's sticking on Si(001), with zero-point terms added, r²SCAN+rVV10 was off by 0.45 eV on average (123% of their mean size), and too low in each. On the same structures the error was 0.27 eV (74%) in HSE06-D3(BJ), 0.33 eV (92%) in rev-vdW-DF2, 0.15 eV (40%) in RPBE. An apparent activation energy of sticking is only a rough measure of the saddle's energy from the gas. No precursor was checked. RPBE has no dispersion term, so can put a state that dispersion binds, as it does a large adsorbed molecule, far too high. The methods' agreement is therefore also counted without it."], "members": [{"member": "Al (monomer)", "note": "Its own record lists a doubt.", "r²SCAN+rVV10": -1.49, "HSE06-D3(BJ)": -1.66, "rev-vdW-DF2": -1.12, "RPBE": 0.52, "ωB97M-V": -1.48}, {"member": "In", "r²SCAN+rVV10": -0.93, "HSE06-D3(BJ)": -1.03, "rev-vdW-DF2": -0.68, "RPBE": 0.44}], "agreement": {"margin": 0.03, "all methods but RPBE": {"on_each_member's_sign": {"agree": 2, "disagree": 0}, "on_each_pair's_order": {"agree": 1, "disagree": 0}}, "all methods": {"on_each_member's_sign": {"agree": 0, "disagree": 2}, "on_each_pair's_order": {"agree": 0, "disagree": 1}}, "HSE06-D3(BJ) against r²SCAN+rVV10": {"on_each_member's_sign": {"agree": 2, "disagree": 0}, "on_each_pair's_order": {"agree": 1, "disagree": 0}, "mean_difference": -0.135, "mean_absolute_difference_as_percent_of_the_mean_size": 11.2, "mean_absolute_difference_in_changes_between_members_as_percent_of_their_mean_size": 12.5}, "rev-vdW-DF2 against r²SCAN+rVV10": {"on_each_member's_sign": {"agree": 2, "disagree": 0}, "on_each_pair's_order": {"agree": 1, "disagree": 0}, "mean_difference": 0.31, "mean_absolute_difference_as_percent_of_the_mean_size": 25.6, "mean_absolute_difference_in_changes_between_members_as_percent_of_their_mean_size": 21.4}, "RPBE against r²SCAN+rVV10": {"on_each_member's_sign": {"agree": 0, "disagree": 2}, "on_each_pair's_order": {"agree": 0, "disagree": 1}, "mean_difference": 1.69, "mean_absolute_difference_as_percent_of_the_mean_size": 139.7, "mean_absolute_difference_in_changes_between_members_as_percent_of_their_mean_size": 114.3}}}, {"quantity": "the adsorption energy, in eV", "methods_and_checks": ["Plane-wave PAW DFT on slabs in the DFT code, with no zero-point terms. A learned potential proposed the structures, r²SCAN+rVV10 converged them, and any other method is a single point on those. This sort of step missed our check against measurements. Against 2 measured activation energies of water's and methanol's sticking on Si(001), with zero-point terms added, r²SCAN+rVV10 was off by 0.45 eV on average (123% of their mean size), and too low in each. On the same structures the error was 0.27 eV (74%) in HSE06-D3(BJ), 0.33 eV (92%) in rev-vdW-DF2, 0.15 eV (40%) in RPBE. An apparent activation energy of sticking is only a rough measure of the saddle's energy from the gas. No precursor was checked. RPBE has no dispersion term, so can put a state that dispersion binds, as it does a large adsorbed molecule, far too high. The methods' agreement is therefore also counted without it."], "members": [{"member": "Al (monomer)", "note": "Its own record lists a doubt.", "r²SCAN+rVV10": -1.57, "HSE06-D3(BJ)": -1.73, "rev-vdW-DF2": -1.26, "RPBE": -0.06, "ωB97M-V": -1.65}, {"member": "In", "r²SCAN+rVV10": -1.05, "HSE06-D3(BJ)": -1.17, "rev-vdW-DF2": -0.79, "RPBE": 0.37}], "agreement": {"margin": 0.03, "all methods but RPBE": {"on_each_member's_sign": {"agree": 2, "disagree": 0}, "on_each_pair's_order": {"agree": 1, "disagree": 0}}, "all methods": {"on_each_member's_sign": {"agree": 1, "disagree": 1}, "on_each_pair's_order": {"agree": 1, "disagree": 0}}, "HSE06-D3(BJ) against r²SCAN+rVV10": {"on_each_member's_sign": {"agree": 2, "disagree": 0}, "on_each_pair's_order": {"agree": 1, "disagree": 0}, "mean_difference": -0.14, "mean_absolute_difference_as_percent_of_the_mean_size": 10.7, "mean_absolute_difference_in_changes_between_members_as_percent_of_their_mean_size": 7.7}, "rev-vdW-DF2 against r²SCAN+rVV10": {"on_each_member's_sign": {"agree": 2, "disagree": 0}, "on_each_pair's_order": {"agree": 1, "disagree": 0}, "mean_difference": 0.285, "mean_absolute_difference_as_percent_of_the_mean_size": 21.8, "mean_absolute_difference_in_changes_between_members_as_percent_of_their_mean_size": 9.6}, "RPBE against r²SCAN+rVV10": {"on_each_member's_sign": {"agree": 1, "disagree": 1}, "on_each_pair's_order": {"agree": 1, "disagree": 0}, "mean_difference": 1.46, "mean_absolute_difference_as_percent_of_the_mean_size": 111.8, "mean_absolute_difference_in_changes_between_members_as_percent_of_their_mean_size": 17.3}}}, {"quantity": "the reaction energy, in eV", "methods_and_checks": ["Plane-wave PAW DFT on slabs in the DFT code, with no zero-point terms. A learned potential proposed the structures, r²SCAN+rVV10 converged them, and any other method is a single point on those. This sort of step missed our check against measurements. Against 2 measured activation energies of water's and methanol's sticking on Si(001), with zero-point terms added, r²SCAN+rVV10 was off by 0.45 eV on average (123% of their mean size), and too low in each. On the same structures the error was 0.27 eV (74%) in HSE06-D3(BJ), 0.33 eV (92%) in rev-vdW-DF2, 0.15 eV (40%) in RPBE. An apparent activation energy of sticking is only a rough measure of the saddle's energy from the gas. No precursor was checked. RPBE has no dispersion term, so can put a state that dispersion binds, as it does a large adsorbed molecule, far too high. The methods' agreement is therefore also counted without it."], "members": [{"member": "Al (monomer)", "note": "Its own record lists a doubt.", "r²SCAN+rVV10": -2.26, "HSE06-D3(BJ)": -2.43, "rev-vdW-DF2": -1.95, "RPBE": -0.78, "ωB97M-V": -2.43}, {"member": "In", "r²SCAN+rVV10": -1.63, "HSE06-D3(BJ)": -1.78, "rev-vdW-DF2": -1.31, "RPBE": -0.11}], "agreement": {"margin": 0.03, "all methods but RPBE": {"on_each_member's_sign": {"agree": 2, "disagree": 0}, "on_each_pair's_order": {"agree": 1, "disagree": 0}}, "all methods": {"on_each_member's_sign": {"agree": 2, "disagree": 0}, "on_each_pair's_order": {"agree": 1, "disagree": 0}}, "HSE06-D3(BJ) against r²SCAN+rVV10": {"on_each_member's_sign": {"agree": 2, "disagree": 0}, "on_each_pair's_order": {"agree": 1, "disagree": 0}, "mean_difference": -0.16, "mean_absolute_difference_as_percent_of_the_mean_size": 8.2, "mean_absolute_difference_in_changes_between_members_as_percent_of_their_mean_size": 3.2}, "rev-vdW-DF2 against r²SCAN+rVV10": {"on_each_member's_sign": {"agree": 2, "disagree": 0}, "on_each_pair's_order": {"agree": 1, "disagree": 0}, "mean_difference": 0.315, "mean_absolute_difference_as_percent_of_the_mean_size": 16.2, "mean_absolute_difference_in_changes_between_members_as_percent_of_their_mean_size": 1.6}, "RPBE against r²SCAN+rVV10": {"on_each_member's_sign": {"agree": 2, "disagree": 0}, "on_each_pair's_order": {"agree": 1, "disagree": 0}, "mean_difference": 1.5, "mean_absolute_difference_as_percent_of_the_mean_size": 77.1, "mean_absolute_difference_in_changes_between_members_as_percent_of_their_mean_size": 6.3}}}]}